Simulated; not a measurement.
{"formula": "MgPdF6", "space_group": "R-3", "property": "surface energy and band edges", "of": {"face": "(0 1 -1 2)", "termination": "F, with 2 F at 1.26 Å beneath it as cut"}, "method": {"name": "r²SCAN on a slab, with HSE06 for the band edges that are marked so", "program": "dft", "known_error": "In our tests on ten faces, ionisation energies were on average 0.4 eV off in HSE06 and 0.8 in r²SCAN, and up to 1.1 and 1.7 too low (MgO), and seven faces' affinities 0.3 and 0.4 eV off on average, and up to 0.9 and 1.2; the surface energy is untested."}, "notes": ["The band edges are the crystal's own, and leave out the face's states in the gap.", "The cut parts a slightly buckled plane of atoms, and a face that ends in the whole plane can have very different values.", "The cut breaks 7.6 Mg–F (1.99 Å) bonds per nm², for the two new faces together.", "The slab is bare and stoichiometric. A learned potential (PET-OMat) chose its cut and starting positions, from which r²SCAN relaxed it, with its middle held. A reconstruction may have been missed.", "The remaining notes are on the crystal's structure and ground state.", "In our tests on compounds of Rh, Ir, Pd, Pt or Au with oxygen or a halogen, the gap in r²SCAN was typically 30 to 50% narrower than HSE06's, which may itself be too wide."], "structure": {"cell": {"a": 4.953, "c": 13.546}, "sites": [["Mg", "3a", 0, 0, 0], ["Pd", "3b", 0, 0, 0.5], ["F", "18f", 0.009, 0.3634, 0.2488]], "relaxed_in": "r²SCAN", "starting_structure": "a measured one from the Crystallography Open Database", "slab": {"atoms": 40, "thickness_A": 18.1, "surface_cell": {"a": 4.95, "b": 5.34, "gamma": 90.0}}}, "values": {"surface_energy_J_per_m2": 0.44, "ionisation_energy_eV": 9.71, "electron_affinity_eV": 7.26, "ionisation_energy_hse06_eV": 11.08, "electron_affinity_hse06_eV": 6.85, "gap_at_face_eV": 2.19, "filled_surface_states_above_valence_top_eV": 0.26, "tensile_surface_stress_averaged_over_directions_N_per_m": 0.4, "outer_atoms_move_out_from_slab_middle_A": {"F": 0.08}}, "ground_state": {"method": "r²SCAN", "program": "dft", "energy_above_hull_meV_per_atom": 0, "magnetic_order": "none"}, "run_times": {"this_property": ["The learned potential PET-OMat, first guess at the structure, which DFT may not use (8 atoms): 10 s on 4 vCPUs (Intel Xeon).", "The learned potential PET-OMat, screening and relaxations of candidate slabs, 3 runs (at most 128 atoms): from 72 s (1 face) to 9.2 min (14 faces) on 16 vCPUs, summing to 12 min.", "r²SCAN relaxation in a fixed cell, 6 runs (cell with vacuum): from 18 s (24 atoms, 12 k-points, 6 steps) to 48 s (80 atoms, 8 k-points, 5 steps) on 16 vCPUs (AMD EPYC), summing to 3.1 min.", "r²SCAN single point, 8 runs (cell with vacuum): from 10 s (24 atoms, 20 k-points) to 38 s (80 atoms, 15 k-points) on 16 vCPUs (AMD EPYC), summing to 2.8 min.", "r²SCAN single point, 4 runs: from 11 s (8 atoms, 140 k-points) to 25 s (16 atoms, 90 k-points) on 4 vCPUs (AMD EPYC), summing to 67 s.", "r²SCAN single point with band energies, 3 runs (cell with vacuum): from 32 s (40 atoms, 20 k-points, bands at 38 k-points) to 78 s (80 atoms, 15 k-points, bands at 22 k-points) on 16 vCPUs (AMD EPYC), summing to 3.0 min.", "r²SCAN single point with band energies, 2 runs (8 atoms, bands at 1 k-point): 6 s (81 k-points) and 7 s (100 k-points) on 4 vCPUs (AMD EPYC).", "HSE06 single point with band energies (8 atoms, 100 k-points, bands at 1 k-point): 9 s on 16 vCPUs (AMD EPYC).", "HSE06 single point, 3 runs (cell with vacuum): from 2.2 min (24 atoms, 9 k-points) to 13 min (48 atoms, 6 k-points) on 16 vCPUs, summing to 24 min.", "Together these used 12 vCPU-hours.", "These runs were for 3 cuts of its faces together."]}}